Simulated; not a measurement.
{"formula": "La8SnAs5", "space_group": "I-4", "property": "Mössbauer parameters", "of": {"nucleus": "119Sn"}, "method": {"name": "r²SCAN+rVV10", "program": "dft", "known_error": "In our tests its isomer shifts missed 27 measured ones by 0.12 mm/s on average, and its splittings were typically a quarter off, and too large for tin(II)."}, "notes": ["The parameters are for atoms at rest. Velocities are for the γ ray of 23.87 keV. The splitting has the sign of eQVzz, for the excited level's tabulated quadrupole moment Q of −132 mb (Stone, IAEA, INDC(NDS)-0833, 2021).", "The isomer shift is against CaSnO₃ or SnO₂, from the density at the nucleus by a straight line that is fitted to the measured shifts of 27 sites. How well it ranks similar crystals hasn't been tested.", "Spin–orbit coupling is left out, which can move the gradients at and beside Sn. In our tests it moved some heavy elements' by next to nothing, and Bi's in Bi₂Se₃ by over half."], "values": {"sites": {"Sn": {"isomer_shift_mm_per_s": 1.91, "quadrupole_splitting_mm_per_s": -0.02, "Vzz_1e21_V_per_m2": 0.25, "asymmetry": 0, "Vzz_axis": "along c"}}}, "structure": {"cell": {"a": 9.312, "c": 9.231}, "sites": [["La", "8g", 0.0587, 0.3353, 0.9359], ["La", "8g", 0.0708, 0.1865, 0.3085], ["Sn", "2a", 0, 0, 0], ["As", "2c", 0, 0.5, 0.25], ["As", "8g", 0.1307, 0.2415, 0.6263]], "relaxed_in": "r²SCAN+rVV10", "starting_structure": "a guess, made by putting other elements into a known structure and scaling its cell"}, "ground_state": {"method": "r²SCAN+rVV10", "program": "dft", "energy_above_hull_meV_per_atom": 36, "magnetic_order": "none"}, "notes_on_the_results": {"notes": ["By Löwdin's projections, Sn's valence shell holds 1.35 s and 3.14 p electrons, of which the p orbital along the axis of Vzz holds 1.06 electrons, and the two across it 1.04 each on average. These counts move charge from anions to cations, so they compare only between sites with like neighbours, and to about 0.03 electron. In our tests an imbalance of under 0.2 electron followed the gradient poorly. In a few test crystals an s electron was worth about +3.6 mm/s of shift, and a p electron −0.4."]}, "run_times": {"this_property": ["r²SCAN+rVV10 single point with electric field gradients, 2 runs (14 atoms): 21 s (6×6×6 k-mesh) and 43 s (500 k-points) on 16 vCPUs (AMD EPYC).", "r²SCAN+rVV10 single point (14 atoms, 6×6×6 k-mesh): 40 s on 16 vCPUs (AMD EPYC).", "Together these used 28 vCPU-minutes."]}}